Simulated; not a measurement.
{"formula": "Mg4Ni", "space_group": "Ibam", "property": "Bader charges", "method": {"name": "r²SCAN, with Bader's analysis of the density", "program": "our DFT code", "known_error": "In our tests on over 100 crystals, our DFT code's and VASP's mean charges of an element differed by 0.01 e in the median, and by about 0.3 e at most, in perchlorates, where our DFT code's match a calculation with all the electrons."}, "notes": ["Sites are numbered by element in the order of the structure's list, and are given only where an element's atoms differ by 0.05 e or more.", "A Bader charge is not an oxidation state: in a salt it's usually smaller, and in an alloy it also counts how the atoms share the space.", "Our own script averages the atoms' charges, and gives any maximum of the density on a bond between two like atoms of a non-metal or metalloid to those atoms.", "Electrons between the atoms, as in an electride, count as an atom's unless the density has a maximum there."], "values": {"mean_charges_e": {"Mg": 0.87, "Ni": -3.49}, "charges_of_unlike_sites_e": {"Mg1": 1.08, "Mg2": 0.66}, "mean_basin_volumes_Å3": {"Mg": 14.2, "Ni": 40.8}}, "structure": {"cell": {"a": 5.997, "b": 12.497, "c": 5.206}, "sites": [["Mg", "8j", 0.1491, 0.172, 0], ["Mg", "8j", 0.1711, 0.4191, 0], ["Ni", "4a", 0, 0, 0.25]], "relaxed_in": "r²SCAN", "starting_structure": "a calculated one from the Alexandria database"}, "ground_state": {"method": "r²SCAN", "program": "our DFT code", "energy_above_hull_meV_per_atom": 21, "magnetic_order": "none"}, "run_times": {"this_property": ["Our DFT code, r²SCAN single point with Bader charges (10 atoms, 480 k-points): 43 s on 4 vCPUs (AMD EPYC)."]}}